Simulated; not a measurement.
{"formula": "AuAlBr5", "space_group": "C2/c", "property": "electric field gradients and quadrupole couplings", "method": {"name": "r²SCAN+rVV10", "program": "dft", "known_error": "These runs use's own PAW data, which differ from the ground state's."}, "notes": ["The gradients are for atoms at rest. Vzz is the tensor's principal value of largest size. A coupling is the size of eQVzz/h, for the isotope's tabulated quadrupole moment Q (Stone, IAEA, INDC(NDS)-0833, 2021). A site's number counts its element's sites in the structure's order.", "Spin–orbit coupling is left out, which can move the gradients at and beside Au. In our tests it moved some heavy elements' by next to nothing, and Bi's in Bi₂Se₃ by over half."], "caution": "Some of these results are doubtful; see the notes after them.", "structure": {"cell": {"a": 9.4, "b": 10.607, "c": 9.489, "beta": 113.09}, "sites": [["Au", "4c", 0.25, 0.25, 0], ["Al", "4e", 0, 0.19, 0.25], ["Br", "4e", 0, 0.7135, 0.25], ["Br", "8f", 0.1165, 0.3495, 0.1511], ["Br", "8f", 0.1655, 0.0775, 0.4472]], "relaxed_in": "r²SCAN+rVV10", "starting_structure": "a calculated one from the Alexandria database"}, "values": {"sites": {"Au": {"Vzz_1e21_V_per_m2": -11.7, "asymmetry": 0.99, "isotope": "197Au", "quadrupole_coupling_size_MHz": 155, "highest_NQR_line_MHz": 89.3}, "Al": {"Vzz_1e21_V_per_m2": 2.68, "asymmetry": 0.86, "isotope": "27Al", "quadrupole_coupling_size_MHz": 9.49, "highest_NQR_line_MHz": 2.57}, "Br1": {"Vzz_1e21_V_per_m2": 69.7, "asymmetry": 0.12, "isotope": "79Br", "quadrupole_coupling_size_MHz": 520, "highest_NQR_line_MHz": 261}, "Br2": {"Vzz_1e21_V_per_m2": -39.9, "asymmetry": 0.84, "isotope": "79Br", "quadrupole_coupling_size_MHz": 298, "highest_NQR_line_MHz": 165}, "Br3": {"Vzz_1e21_V_per_m2": 31.3, "asymmetry": 0.08, "isotope": "79Br", "quadrupole_coupling_size_MHz": 233, "highest_NQR_line_MHz": 117}}}, "ground_state": {"method": "r²SCAN+rVV10", "program": "dft", "energy_above_hull_meV_per_atom": 60, "magnetic_order": "none"}, "notes_on_the_results": {"notes": ["By Löwdin's projections in the DFT code, Au's d orbitals hold 9.55 electrons, and dxy + dx²−y² − (dxz + dyz)/2 − dz² is +0.19, with z along the axis of Vzz. These counts move charge from anions to cations, so they compare only between sites with like neighbours, and to about 0.03 electron. A positive imbalance makes Vzz more positive, but uneven p orbitals, which aren't counted, often outweigh it.", "The gradient at Au is less sure than the known error says. Those of linear gold(I) were 11 to 38% too small, and those of square-planar gold(III) up to 1.9 mm/s off, most of all where the measured one is near zero.", "At Al, Br1, Br2 and Br3, a coarser mesh of k-points may change the gradient by up to a quarter, or by 0.04 × 10²¹ V/m² where it is small.", "Where the asymmetry is near 1, Vzz's sign and axis say little.", "The remaining notes are on the crystal's structure and ground state.", "The ground state's bands, in r²SCAN+rVV10, touch or overlap only slightly, and that functional can close a real gap."]}, "run_times": {"this_property": ["r²SCAN+rVV10 single point with electric field gradients (14 atoms, 432 k-points): 2.5 min on 4 vCPUs (Intel Xeon).", "r²SCAN+rVV10 single point with electric field gradients on a coarser k-mesh as a check (14 atoms, 245 k-points): 53 s on 4 vCPUs (Intel Xeon).", "r²SCAN+rVV10 single point (14 atoms, 245 k-points): 27 s on 16 vCPUs (Intel Xeon).", "Together these used 21 vCPU-minutes."]}}